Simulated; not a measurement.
{"formula": "Ba2AuAs", "space_group": "Fm-3m", "property": "spin–orbit splittings at the band edges", "method": {"name": "r²SCAN with spin–orbit coupling", "program": "dft", "known_error": "In our tests on 11 semiconductors with no atom heavier than tellurium, r²SCAN's split-off energies were typically 5% under the measured ones (in Carrier and Wei, arXiv:cond-mat/0403409), while its gaps are usually too narrow, and its spin splittings have had only one test against measurement (Sakano et al., arXiv:1205.3005)."}, "notes": ["The bands, and so the gap, were made self-consistent with spin–orbit coupling, with no atom moved.", "The crystal has an inversion, which with time reversal keeps every level twofold, so no band's spins are split.", "Coordinates of k are in the reciprocal axes of the conventional cell."], "caution": "The crystal's structure or ground state is in some doubt; see the notes after the results.", "values": {"r²SCAN_gap_without_the_coupling_eV": 0.82, "r²SCAN_gap_with_the_coupling_eV": 0.77, "valence_top_at": "L", "conduction_bottom_at": "near k = (0.46, 0, 0)", "valence_spin_splitting_meV": 0, "valence_spin_splitting_coefficient_α_eV_Å": 0, "conduction_spin_splitting_meV": 0, "conduction_spin_splitting_coefficient_α_eV_Å": 0}, "structure": {"cell": {"a": 7.918}, "sites": [["Ba", "8c", 0.25, 0.25, 0.25], ["Au", "4a", 0, 0, 0], ["As", "4b", 0.5, 0.5, 0.5]], "relaxed_in": "r²SCAN+rVV10", "starting_structure": "a calculated one from the Open Quantum Materials Database"}, "ground_state": {"method": "r²SCAN+rVV10", "program": "dft", "energy_above_hull_meV_per_atom": 16, "magnetic_order": "none"}, "notes_on_the_results": {"notes": ["Without the coupling, neither edge is a threefold level that lies clear of the other bands, so no split-off energy is given.", "The remaining notes are on the crystal's structure and ground state.", "At its size, the gap in r²SCAN+rVV10 is typically 20 to 40% too narrow, by our tests, and can be under half the real one."]}, "run_times": {"this_property": ["r²SCAN single point, 2 runs (4 atoms): 4 s (4×4×4 k-mesh) and 5 s (7×7×7 k-mesh) on 4 vCPUs (AMD EPYC).", "r²SCAN single point with band energies, 5 runs (4 atoms, 4×4×4 k-mesh): from 4 s (bands at 14 k-points) to 8 s (bands at 71 k-points) on 4 vCPUs (AMD EPYC), summing to 32 s.", "r²SCAN+SOC single point with band energies (4 atoms, 4×4×4 k-mesh, with a search for the band edges over many further k-points): 8 s on 16 vCPUs (AMD EPYC).", "Together these used 4.9 vCPU-minutes."]}}